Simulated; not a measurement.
{"formula": "La5ScZn6", "space_group": "Immm", "property": "orbital make-up of the electronic states", "method": {"name": "r²SCAN, with Löwdin's projections of the states", "program": "our DFT code", "known_error": "In our tests on 61 crystals, our DFT code and VASP agreed within 0.05 eV on a centre and 1 point on a share nine times in ten, but another choice of orbitals often changes a share by 10 to 60% of itself, and typically moves a centre by 0.1 eV, or by 0.3 for an early metal's d and 0.7 for a metal's p."}, "notes": ["Our DFT code projects the states on free atoms' orbitals, made orthogonal by Löwdin's method, and our own script averages over energy, so counts and shares are approximate.", "A shell's centre is the mean energy of the middle 80% of its filled states, over all its element's atoms, and its marks are the means around their 10% and 90% points. Its count includes its share of the bonds, so a formally empty shell has one too.", "In our tests against measurement (in arXiv:1505.05245 and arXiv:2007.11150), r²SCAN put the d states of Zn and Cd 1.6 to 3.2 eV too high.", "Energies are from the Fermi level, and states are counted down to −12 eV, or −17 for La 5d, Sc 3d and Zn 3d. A shell may have gaps between its marks, so its centre is a mean and needn't be a level. Weight in a distant band can pull a mark far out, and the centre too.", "Densities of states are of both spins, and are converged to about 5%, except beside narrow peaks and in dips. Those at the Fermi level are averaged over about 0.1 eV, so beside a steep edge they take in its tail.", "The rest of the states lies in shells that aren't named, such as most elements' outer s, or in no orbital, as between the atoms. Most metals' empty p shells aren't projected on, so their neighbours' counts and shares take in part of that weight.", "The d shells of La and Sc are wide enough to take in part of the neighbours' states, so their weight in the filled states and at the Fermi level can be too high.", "The f shell of La is empty in the free atom, so its count is mixed in from other states, and its weight in the filled states and at the Fermi level depends much on the projection."], "structure": {"cell": {"a": 5.164, "b": 7.368, "c": 15.697}, "sites": [["La", "2a", 0, 0, 0], ["La", "4i", 0, 0, 0.3222], ["La", "4j", 0.5, 0, 0.1628], ["Sc", "2d", 0.5, 0, 0.5], ["Zn", "4h", 0, 0.2029, 0.5], ["Zn", "8l", 0, 0.2776, 0.1526]], "relaxed_in": "r²SCAN", "starting_structure": "a calculated one from the Alexandria database"}, "values": {"filled_shells": {"La 5d": {"electrons_per_atom": 2.7, "centre_eV": -1.58, "lower_mark_eV": -4.5, "upper_mark_eV": -0.2}, "La 4f": {"electrons_per_atom": 0.2, "centre_eV": -0.92, "lower_mark_eV": -3.9, "upper_mark_eV": -0.1}, "Sc 3d": {"electrons_per_atom": 1.9, "centre_eV": -1.31, "lower_mark_eV": -4.3, "upper_mark_eV": -0.1}, "Zn 3d": {"electrons_per_atom": 9.9, "centre_eV": -7.16, "lower_mark_eV": -7.3, "upper_mark_eV": -7.0}}, "states_at_the_fermi_level_per_eV_per_atom": 1.08, "mean_states_per_eV_per_atom_in_ranges_from_the_fermi_level": {"−1.5 to 0 eV": 0.81, "−0.3 to 0 eV": 0.99, "0 to 0.3 eV": 0.94, "0 to 1.5 eV": 0.99}, "shares_at_the_fermi_level_percent": {"La 5d": 62, "Sc 3d": 12, "La 4f": 6, "Zn 3d": 1, "the rest": 20}, "states_at_the_fermi_level_per_eV_per_atom_of_its_element": {"La 5d": 1.59, "La 4f": 0.16, "Sc 3d": 1.51, "Zn 3d": 0.021}}, "ground_state": {"method": "r²SCAN", "program": "our DFT code", "energy_above_hull_meV_per_atom": 27, "magnetic_order": "none"}, "notes_on_the_results": {"notes": ["Within 1.5 eV of the Fermi level the density of states, per eV and atom and averaged over about 0.1 eV, is highest (1.70) at +1.30 eV. Within 1.5 eV of the Fermi level it is lowest (0.36) at +0.70 eV."]}, "run_times": {"this_property": ["Our DFT code, r²SCAN single point with density of states (12 atoms, 7×7×7 k-mesh, 14×14×14 k-mesh for the density of states): 72 s on 16 vCPUs (AMD EPYC)."]}}